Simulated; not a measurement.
{"title": "On bare CaO(100), one Ca atom takes 2 Cl and then 1 NH₃", "sort": "ligand addition", "process": "A model of a step in thermal atomic layer etching. Materials and reagents are varied systematically, so this pair needn't be a known or workable etch.", "surface": "bare CaO(100). The reacting atom is one of the top Ca atoms, chosen for its low coordination. It starts with 5 O as neighbours.", "notation": "Each energy is that of its equation's right side less the left, so it's negative where energy is released. What isn't in square brackets is a gas.", "series": [{"series": "On oxides, a metal atom takes 2 Cl and then 1 NH₃", "what_changes": "the surface", "here": "bare CaO(100)"}, {"series": "On the (100) face of a rock-salt oxide, a metal atom takes 2 Cl and then 1 NH₃", "what_changes": "the compound", "here": "CaO"}, {"series": "On bare CaO(100), one Ca atom takes 2 Cl and then 1 of a neutral base", "what_changes": "the ligand", "here": "NH₃"}, {"series": "On bare CaO(100), one Ca atom takes 2 Cl and then one NH₃ after another", "what_changes": "their number", "here": 1}], "method": {"slab": "The slab was cut from the crystal, at r²SCAN+rVV10's lattice, as a stoichiometric and nonpolar one whose ending the learned potential PET-MAD chose. Both its sides were relaxed in r²SCAN+rVV10 before its lowest atoms were held. For this record DFT relaxed all but the 24 held atoms of the slab's 96 (Ca₄₈O₄₈), in a periodic cell of 12.19 by 12.19 Å at 67° (1.37 nm²) that is 27.5 Å high.", "dft": "Plane-wave PAW DFT in our DFT code, with a cutoff of 570 eV (around which the plane waves fade out), the Γ point alone, Gaussian smearing of 0.02 eV and a dipole correction. Each gas is one molecule in a box, at the same cutoff. Structures were converged on r²SCAN+rVV10's own forces, to 0.03 eV/Å unless a doubt says otherwise, by our optimiser, in which a learned potential only chooses the next point. Each energy is then a single point with a search for lower electronic states, magnetic ones included. The values in HSE06-D3(BJ), rev-vdW-DF2, RPBE and ωB97M-V are such single points on r²SCAN+rVV10's structures, and not those methods' own minima or saddles. RPBE has no dispersion term, so can put a state that dispersion binds, as it does a large adsorbed molecule, far too high.", "search": "Each changed surface was searched with the potential PET-MAD-S 1.6, learned from r²SCAN without spin, with D3(BJ) added, in 480 to 720 relaxations from random starts, short hot dynamics, ligands placed anew, hops of anions and hops of protons. Only forms in which every ligand is whole and bonded to the reacting atom, and no other metal atom has moved by over 1.6 Å, were counted. Those counts include a deeper search, from new starts and with more moves of anions, for the surface with 2 Cl on its Ca atom and 2 H on its O atoms, the surface with 2 Cl and 1 NH₃ on its Ca atom and 2 H on its O atoms and the surface without its Ca atom and with 2 H in its place. Some of its starts had the Cl and OH where other ligands' searches had put them. The vacancy was also searched without the limit on moves, which gained 0.1 eV at most. Molecules' shapes and spins were searched with the learned potential OrbMol-v2. DFT relaxed the lowest one or few of each, and its own lowest is given. A lower form may exist.", "crystal": "The bulk crystal is CaO in the space group Fm-3m, relaxed in r²SCAN+rVV10, with a 8×8×8 mesh of k-points."}, "known_errors": ["This sort of step hasn't been checked against measurements on surfaces.", "A search with twice the effort and another seed led DFT to a form of one of the changed surfaces over 0.1 eV lower in 11 of 46 repeated cases (by up to 1.33 eV). Those repeats were made without any deeper search. On halides, slabs with 1.5 to 2.1 times the atoms changed 12 cases' energies by 0.076 eV on average (2.1% of their mean size), and by at most 0.22. VASP, on the same structures and where it found the same total moments, changed 26 cases' energies by 0.035 eV on average (1.3% of their mean size), and by at most 0.18. A finer k-mesh changed 24 cases' energies by 0.007 eV on average (0.2% of their mean size), and by at most 0.08.", "With two or more ligands on the atom, one search alone can miss a far lower form. ", "Molecules and crystals passed our check of the changes between like cases, against measured or tabulated enthalpies, which include the vibrations that these energies lack. r²SCAN+rVV10's mean errors, with their shares of the enthalpies' mean size, were 0.17 eV (5%) for 19 sublimations of halides, 0.10 eV (9%) for 13 gaseous dimers and adducts, 0.31 eV (33%) for 9 gas reactions that each exchange two to four F for Cl (half of it from InF₃ alone) and 0.33 eV (35%) for 4 reactions that form gaseous acetylacetonates. In the first two groups its values mostly lie above the enthalpies. On r²SCAN+rVV10's structures the four shares were 4, 8, 50 and 52% in HSE06-D3(BJ); 11, 10, 39 and 46% in rev-vdW-DF2; 43, 42, 41 and 53% in RPBE; 4, 5, 35 and 24% in ωB97M-V.", "Energies are electronic ones, extrapolated to no smearing, with no zero-point, thermal or entropy terms and no spin–orbit coupling. They hold for this slab and coverage, and the slab's size wasn't varied for this case.", "These are differences between minima. No barrier was calculated, nor any decomposition of the ligands, and each gas is the one written molecule, though some would condense or form larger ones."], "values": [{"quantity": "energy to take up the last ligand", "definition": "[the surface with 2 Cl on its Ca atom and 2 H on its O atoms] + NH₃ → [the surface with 2 Cl and 1 NH₃ on its Ca atom and 2 H on its O atoms]", "eV": {"r²SCAN+rVV10": -0.18, "HSE06-D3(BJ)": -0.12, "rev-vdW-DF2": -0.14, "RPBE": 0.04, "ωB97M-V": -0.21}, "agreement": "The 4 methods with dispersion agree on the sign, and span 0.09 eV, or 50% of r²SCAN+rVV10's value. RPBE, without dispersion, has the opposite sign to r²SCAN+rVV10."}, {"quantity": "energy for the atom to leave with its ligands", "definition": "[the surface with 2 Cl and 1 NH₃ on its Ca atom and 2 H on its O atoms] → [the surface without its Ca atom and with 2 H in its place] + CaCl₂(NH₃)", "eV": {"r²SCAN+rVV10": 3.68, "HSE06-D3(BJ)": 4.05, "rev-vdW-DF2": 3.29, "RPBE": 2.07, "ωB97M-V": 3.71}, "agreement": "The 4 methods with dispersion agree on the sign, and span 0.76 eV, or 21% of r²SCAN+rVV10's value. RPBE, without dispersion, has the same sign as r²SCAN+rVV10."}, {"quantity": "energy of the whole removal from this site", "definition": "[the starting surface] + 2 HCl + NH₃ → [the surface without its Ca atom and with 2 H in its place] + CaCl₂(NH₃)", "eV": {"r²SCAN+rVV10": -0.94, "HSE06-D3(BJ)": -0.76, "rev-vdW-DF2": -0.79, "RPBE": -1.19, "ωB97M-V": -0.87}, "agreement": "The 4 methods with dispersion agree on the sign, and span 0.18 eV, or 19% of r²SCAN+rVV10's value. RPBE, without dispersion, has the same sign as r²SCAN+rVV10."}, {"quantity": "energy of the whole removal from the bulk crystal", "definition": "[one Ca atom's share of the bulk crystal] + 2 HCl + NH₃ → CaCl₂(NH₃) + H₂O", "eV": {"r²SCAN+rVV10": -0.13, "HSE06-D3(BJ)": -0.03, "rev-vdW-DF2": -0.11, "RPBE": -0.81, "ωB97M-V": -0.15}, "agreement": "The 4 methods with dispersion agree on the sign, and span 0.12 eV, or 92% of r²SCAN+rVV10's value. RPBE, without dispersion, has the same sign as r²SCAN+rVV10."}], "notes": ["In the search for the surface with 2 Cl on its Ca atom and 2 H on its O atoms, the learned potential met a form 0.14 eV below its own lowest, in which a ligand was no longer bonded to the reacting atom, and which DFT didn't calculate. That form was passed over, so the state may be metastable.", "In the search for the surface with 2 Cl and 1 NH₃ on its Ca atom and 2 H on its O atoms, the learned potential met a form 1.05 eV below its own lowest, in which a ligand was no longer bonded to the reacting atom, and which DFT didn't calculate. That form was passed over, so the state may be metastable."], "states": {"about": "All of these are r²SCAN+rVV10's, unless a key names another method. An atom's number is its place in the cell, and a bonded neighbour is any atom within about 1.3 times the sum of the covalent radii. A slab's gap and edges are those of the whole thin slab at its k-points, surface states and underside included, so they aren't the material's own. Where a molecule has no bound empty level, its LUMO is a state of its box. The dipole is the whole cell's, and is positive where its positive end is on top. Numbers differ from state to state. Positions are those of the reacting atom, its ligands and their bonded neighbours, or of the atoms around a vacancy, with the vacuum along +z.", "each": [{"state": "the starting surface", "formula": "Ca₄₈O₄₈", "bonded_neighbours_Å": {"Ca41": "O55 2.35, O77 2.39, O81 2.39, O76 2.39, O79 2.39"}, "bonds_that_tie_it_to_the_surface_Å": {"Ca41": [2.35, 2.39, 2.39, 2.39, 2.39]}, "bader_charges_e": {"Ca41": 1.54}, "gap_eV": {"r²SCAN+rVV10": 3.33, "HSE06-D3(BJ)": 4.01}, "band_edges_from_the_vacuum_eV": {"r²SCAN+rVV10": {"highest_filled": -4.25, "lowest_empty": -0.92}, "HSE06-D3(BJ)": {"highest_filled": -4.85, "lowest_empty": -0.83}}, "dipole_e_Å": 0.01, "positions_Å": "Ca41 8.44 5.63 13.12; O55 8.44 5.63 10.77; O76 10.78 5.16 13.09; O77 8.91 7.97 13.09; O79 7.97 3.28 13.09; O81 6.09 6.09 13.09"}, {"state": "the surface with 2 Cl on its Ca atom and 2 H on its O atoms", "formula": "Ca₄₈H₂O₄₈Cl₂", "other_starts_relaxed_by_dft_lie_higher_by_eV": [0.13, 0.16, 0.16], "bonded_neighbours_Å": {"Ca41": "O81 2.30, O79 2.30, O77 2.64, O76 2.64, O55 2.66, H98 2.56, H100 2.56, Cl99 3.03, Cl97 3.04", "H98": "O77 0.99, Ca44 2.51, Ca41 2.56", "H100": "O76 0.99, Ca42 2.51, Ca41 2.56"}, "bonds_that_tie_it_to_the_surface_Å": {"Ca41": [2.3, 2.3, 2.64, 2.64, 2.66]}, "ligands'_bonds_to_metal_atoms_Å": ["Cl: Cl97–Ca41 3.04, Cl97–Ca44 2.78", "Cl: Cl99–Ca41 3.03, Cl99–Ca42 2.79"], "rise_from_its_starting_place_Å": 0.32, "bader_charges_e": {"Ca41": 1.57, "Cl97": -0.81, "Cl99": -0.81, "sum over the ligands": -1.62}, "gap_eV": {"r²SCAN+rVV10": 3.4, "HSE06-D3(BJ)": 4.09}, "dipole_e_Å": -1.22}, {"state": "the surface with 2 Cl and 1 NH₃ on its Ca atom and 2 H on its O atoms", "formula": "Ca₄₈NH₅O₄₈Cl₂", "other_starts_relaxed_by_dft_lie_higher_by_eV": [0.02, 0.02, 0.2], "bonded_neighbours_Å": {"Ca41": "O79 2.27, O81 2.33, O76 2.80, H104 2.40, N100 2.69, Cl99 2.82, Cl97 2.84", "H98": "O77 0.98, Ca44 2.52", "H104": "O76 0.97, Ca21 2.19, Ca41 2.40"}, "bonds_that_tie_it_to_the_surface_Å": {"Ca41": [2.27, 2.33, 2.8]}, "ligands'_bonds_to_metal_atoms_Å": ["Cl: Cl97–Ca41 2.84, Cl97–Ca44 2.87", "Cl: Cl99–Ca41 2.82, Cl99–Ca42 2.78", "NH₃: N100–Ca41 2.69, N100–Ca46 2.77"], "rise_from_its_starting_place_Å": 0.92, "bader_charges_e": {"Ca41": 1.57, "Cl97": -0.82, "Cl99": -0.84, "N100": -1.17, "sum over the ligands": -1.66}, "gap_eV": {"r²SCAN+rVV10": 3.4, "HSE06-D3(BJ)": 4.08}, "band_edges_from_the_vacuum_eV": {"r²SCAN+rVV10": {"highest_filled": -5.5, "lowest_empty": -2.1}, "HSE06-D3(BJ)": {"highest_filled": -6.16, "lowest_empty": -2.07}}, "dipole_e_Å": -0.92, "positions_Å": "Ca21 10.80 5.13 10.61; Ca41 8.00 5.28 14.04; Ca42 10.24 2.77 13.28; Ca44 6.45 8.43 13.25; Ca46 5.53 3.71 13.16; O76 10.61 5.28 13.02; O77 9.00 8.03 13.15; O79 7.87 3.24 13.06; O81 6.02 6.05 13.10; Cl97 7.53 7.51 15.74; H98 8.76 7.90 14.10; Cl99 9.65 3.80 15.79; N100 6.30 4.15 15.78; H101 7.17 3.75 16.15; H102 5.55 3.58 16.15; H103 6.20 5.06 16.23; H104 9.83 5.59 12.52"}, {"state": "NH₃", "formula": "NH₃", "bader_charges_e": {"N1": -1.05}}, {"state": "the surface without its Ca atom and with 2 H in its place", "formula": "Ca₄₇H₂O₄₈", "other_starts_relaxed_by_dft_lie_higher_by_eV": [0.13, 0.38], "bonded_neighbours_Å": {"H96": "O75 0.97", "H97": "O80 0.97", "O75": "H96 0.97, Ca38 2.39, Ca21 2.46, Ca40 2.49, Ca41 2.49", "O80": "H97 0.97, Ca44 2.39, Ca30 2.46, Ca45 2.49, Ca43 2.49", "O54": "Ca22 2.27, Ca30 2.33, Ca21 2.33, Ca20 2.35, Ca24 2.35", "O76": "Ca39 2.24, Ca20 2.30, Ca43 2.32, Ca40 2.32", "O78": "Ca42 2.24, Ca24 2.30, Ca41 2.32, Ca45 2.32"}, "gap_eV": {"r²SCAN+rVV10": 3.33, "HSE06-D3(BJ)": 4.01}, "dipole_e_Å": 0.01, "positions_Å": "O54 8.44 5.63 10.60; O75 10.83 5.14 13.19; O76 8.94 8.16 13.10; O78 7.93 3.09 13.10; O80 6.04 6.11 13.19; H96 9.90 5.32 13.38; H97 6.97 5.93 13.38"}, {"state": "CaCl₂(NH₃)", "formula": "CaNH₃Cl₂", "bonded_neighbours_Å": {"Ca1": "N4 2.47, Cl2 2.48, Cl3 2.49"}, "bader_charges_e": {"Ca1": 1.61, "Cl2": -0.83, "Cl3": -0.83, "N4": -1.15}, "homo_lumo_gap_eV": {"r²SCAN+rVV10": 5.19, "HSE06-D3(BJ)": 5.6}, "positions_Å": "Ca1 8.22 8.33 7.89; Cl2 7.17 7.48 5.81; Cl3 9.71 9.78 9.27; N4 7.30 7.35 9.96; H5 7.48 6.37 10.15; H6 6.31 7.50 10.15; H7 7.82 7.89 10.66"}, {"state": "HCl", "formula": "HCl", "bonded_neighbours_Å": {"H1": "Cl2 1.28"}, "bader_charges_e": {"H1": 0.29, "Cl2": -0.29}}, {"state": "H₂O", "formula": "H₂O", "bonded_neighbours_Å": {"H1": "O2 0.96"}, "bader_charges_e": {"H1": 0.57, "O2": -1.14}}]}, "run_times": ["r²SCAN+rVV10 relaxation in our DFT code, with the learned potential PET-MAD choosing the steps, 15 runs (96 to 104 atoms): 32 to 72 s each on 16 vCPUs (AMD EPYC, Intel Xeon).", "r²SCAN+rVV10 single point in our DFT code, with a search for lower electronic states, 15 runs (96 to 104 atoms): 50 to 92 s each on 16 vCPUs (AMD EPYC).", "search for low forms with the learned potential PET-MAD and D3(BJ), 17 runs (97 to 124 atoms): 563 to 3,334 s each on 16 vCPUs (AMD EPYC, Intel Xeon).", "search for low forms with the learned potential PET-MAD and D3(BJ) (96 atoms): 1,881 s on 32 vCPUs (AMD EPYC).", "rev-vdW-DF2 single point in our DFT code, with a search for lower electronic states, 5 runs (96 to 104 atoms): 40 to 60 s each on 16 vCPUs (AMD EPYC).", "RPBE single point in our DFT code, with a search for lower electronic states, 5 runs (96 to 104 atoms): 28 to 63 s each on 16 vCPUs (AMD EPYC, AMD EPYC 9755, Intel Xeon).", "HSE06-D3(BJ) single point in our DFT code, with a search for lower electronic states, 3 runs (96 to 97 atoms): 18 to 23 s each on one H200.", "ωB97M-V single point in our DFT code, with a search for lower electronic states, 2 runs (96 to 97 atoms): 26 s each on one H200.", "HSE06-D3(BJ) single point in our DFT code, with a search for lower electronic states, 2 runs (100 to 104 atoms): 15 to 19 s each on one H100.", "ωB97M-V single point in our DFT code, with a search for lower electronic states, 3 runs (97 to 104 atoms): 29 to 34 s each on one H100.", "search for a molecule's low forms with the learned potential OrbMol-v2, 4 runs (2 to 7 atoms): 8 to 20 s each on 8 vCPUs (AMD EPYC).", "r²SCAN+rVV10 relaxation of a molecule in our DFT code, with the learned potential OrbMol-v2 choosing the steps, 4 runs (2 to 7 atoms): 13 to 54 s each on 16 vCPUs (AMD EPYC, Intel Xeon).", "r²SCAN+rVV10 single point of a molecule in our DFT code, with a search for lower electronic states, 4 runs (2 to 7 atoms): 32 to 39 s each on 8 vCPUs (AMD EPYC).", "rev-vdW-DF2 single point of a molecule in our DFT code, with a search for lower electronic states, 4 runs (2 to 7 atoms): 18 to 33 s each on 8 vCPUs (AMD EPYC).", "RPBE single point of a molecule in our DFT code, with a search for lower electronic states, 4 runs (2 to 7 atoms): 9 to 18 s each on 8 vCPUs (AMD EPYC).", "HSE06-D3(BJ) single point of a molecule in our DFT code, with a search for lower electronic states, 3 runs (2 to 4 atoms): 17 to 23 s each on 8 vCPUs (AMD EPYC).", "ωB97M-V single point of a molecule in our DFT code, with a search for lower electronic states, 3 runs (2 to 4 atoms): 60 to 68 s each on 8 vCPUs (AMD EPYC).", "HSE06-D3(BJ) single point of a molecule in our DFT code, with a search for lower electronic states (7 atoms): 14 s on one H100.", "ωB97M-V single point of a molecule in our DFT code, with a search for lower electronic states (7 atoms): 20 s on one H100.", "r²SCAN+rVV10 single point of the bulk crystal in our DFT code, with a search for lower electronic states (2 atoms): 4 s on 16 vCPUs (AMD EPYC).", "rev-vdW-DF2 single point of the bulk crystal in our DFT code, with a search for lower electronic states (2 atoms): 3 s on 16 vCPUs (AMD EPYC).", "RPBE single point of the bulk crystal in our DFT code, with a search for lower electronic states (2 atoms): 3 s on 16 vCPUs (AMD EPYC).", "HSE06-D3(BJ) single point of the bulk crystal in our DFT code, with a search for lower electronic states (2 atoms): 15 s on one H200.", "ωB97M-V single point of the bulk crystal in our DFT code, with a search for lower electronic states (2 atoms): 13 s on one H200."]}